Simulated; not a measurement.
{"formula": "Y5GaS4", "space_group": "I4/m", "property": "orbital make-up of the electronic states", "method": {"name": "r²SCAN, with Löwdin's projections of the states", "program": "our DFT code", "known_error": "In our tests on 61 crystals, our DFT code and VASP agreed within 0.05 eV on a centre and 1 point on a share nine times in ten, but another choice of orbitals often changes a share by 10 to 60% of itself, and typically moves a centre by 0.1 eV, or by 0.3 for an early metal's d and 0.7 for a metal's p."}, "notes": ["Our DFT code projects the states on free atoms' orbitals, made orthogonal by Löwdin's method, and our own script averages over energy, so counts and shares are approximate.", "A shell's centre is the mean energy of the middle 80% of its filled states, over all its element's atoms, and its marks are the means around their 10% and 90% points. Its count includes its share of the bonds, so a formally empty shell has one too.", "Energies are from the Fermi level, and states are counted down to −17 eV. A shell may have gaps between its marks, so its centre is a mean and needn't be a level. Weight in a distant band can pull a mark far out, and the centre too.", "Densities of states are of both spins, and are converged to about 5%, except beside narrow peaks and in dips. Those at the Fermi level are averaged over about 0.1 eV, so beside a steep edge they take in its tail.", "The rest of the states lies in shells that aren't named, such as most elements' outer s, or in no orbital, as between the atoms. Most metals' empty p shells aren't projected on, so their neighbours' counts and shares take in part of that weight.", "The d shell of Y is wide enough to take in part of the neighbours' states, so its weight in the filled states and at the Fermi level can be too high."], "structure": {"cell": {"a": 8.891, "c": 5.604}, "sites": [["Y", "2a", 0, 0, 0], ["Y", "8h", 0.2008, 0.4002, 0], ["Ga", "2b", 0, 0, 0.5], ["S", "8h", 0.0995, 0.6975, 0]], "relaxed_in": "r²SCAN", "starting_structure": "a calculated one from the Alexandria database"}, "values": {"filled_shells": {"Y 4d": {"electrons_per_atom": 2.1, "centre_eV": null, "lower_mark_eV": null, "upper_mark_eV": -0.6}, "Ga 4s": {"electrons_per_atom": 1.2, "centre_eV": -6.33, "lower_mark_eV": -7.1, "upper_mark_eV": -5.0}, "Ga 4p": {"electrons_per_atom": 2.5, "centre_eV": -1.38, "lower_mark_eV": -3.6, "upper_mark_eV": -0.7}, "S 3p": {"electrons_per_atom": 4.7, "centre_eV": -5.22, "lower_mark_eV": -6.2, "upper_mark_eV": -4.5}}, "states_at_the_fermi_level_per_eV_per_atom": 0.29, "mean_states_per_eV_per_atom_in_ranges_from_the_fermi_level": {"−1.5 to 0 eV": 0.38, "−0.3 to 0 eV": 0.26, "0 to 0.3 eV": 0.34, "0 to 1.5 eV": 0.48}, "shares_at_the_fermi_level_percent": {"Y 4d": 77, "Ga 4p": 9, "S 3p": 8, "the rest": 7}, "states_at_the_fermi_level_per_eV_per_atom_of_its_element": {"Y 4d": 0.44, "Ga 4s": 0.004, "Ga 4p": 0.26, "S 3p": 0.057}}, "ground_state": {"method": "r²SCAN", "program": "our DFT code", "energy_above_hull_meV_per_atom": 0, "magnetic_order": "none"}, "notes_on_the_results": {"notes": ["Part of Y 4d lies far down, among the s bands, which pull its lower mark down to −10.1 eV, and can pull its centre too, which comes out at −3.58 eV, so neither is given as a value.", "Within 1.5 eV of the Fermi level the density of states, per eV and atom and averaged over about 0.1 eV, is highest (0.85) at −1.35 eV. It stays above half of that from −1.78 to −1.12 eV, which reaches beyond those 1.5 eV. Within 1.5 eV of the Fermi level it is lowest (0.20) at −0.55 eV."]}, "run_times": {"this_property": ["Our DFT code, r²SCAN single point with density of states (10 atoms, 8×8×8 k-mesh, 14×14×14 k-mesh for the density of states): 34 s on 16 vCPUs (AMD EPYC)."]}}